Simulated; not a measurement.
{"formula": "Ge8Te7Se", "space_group": "R3m", "property": "surface energy and band edges", "of": {"face": "(0 1 -1 5)", "terminations": ["4 Te, with 4 Ge at 0.62 Å beneath it as cut", "4 Ge, with Se at 0.53 Å beneath it as cut"]}, "method": {"name": "r²SCAN+rVV10 on a slab", "program": "dft"}, "notes": ["The cut breaks 13.0 Ge–Te (2.80 to 3.22 Å) and 0.9 Ge–Se (2.62 Å) bonds per nm², besides 2.6 Ge–Te (3.33 Å) and 0.9 Ge–Se (3.30 Å) contacts, for the two new faces together.", "The slab's two sides differ, so its energy and stress are their means, and any pair of numbers is in the order of the terminations.", "The slab is bare and stoichiometric. A learned potential (PET-OMat) chose its cut.", "The values leave out spin–orbit coupling."], "caution": "Some of these results are doubtful; see the notes after them.", "structure": {"cell": {"a": 8.284, "c": 21.624}, "sites": [["Ge", "3a", 0, 0, 0], ["Ge", "3a", 0, 0, 0.4993], ["Ge", "9b", 0.1585, 0.8415, 0.8318], ["Ge", "9b", 0.1654, 0.8346, 0.334], ["Te", "3a", 0, 0, 0.2663], ["Te", "9b", 0.1665, 0.8335, 0.0991], ["Te", "9b", 0.1666, 0.8334, 0.5991], ["Se", "3a", 0, 0, 0.7716]], "relaxed_in": "r²SCAN+rVV10", "starting_structure": "an ordered model of a disordered alloy, made by putting other elements into a structure from the Materials Project or the Crystallography Open Database and relaxing it with the learned potential PET-OMat", "slab": {"atoms": 80, "thickness_A": 18.5, "surface_cell": {"a": 8.28, "b": 14.56, "gamma": 73.5}}}, "values": {"mean_surface_energy_J_per_m2": null, "ionisation_energy_eV": null, "electron_affinity_eV": null}, "ground_state": {"method": "r²SCAN+rVV10", "program": "dft", "energy_above_hull_meV_per_atom": 37, "magnetic_order": "none"}, "notes_on_the_results": {"notes": ["As cut, the slab has an electric field inside, from a polar cut or from charge that passes between its sides, and it wasn't relaxed. Another termination of this face needn't have one. Such a field tilts a slab's levels, and makes its energy depend on its thickness. So its figures are unreliable, and none is given as a value.", "The remaining notes are on the crystal's structure and ground state.", "In r²SCAN+rVV10, a gap as narrow as this crystal's is often half the real one, or less."], "on_the_method": {"known_error": "None applies, since it gives no value."}}, "run_times": {"this_property": ["The learned potential PET-OMat, first guess at the structure, which DFT may not use (16 atoms): 11 s on 4 vCPUs (Intel Xeon).", "The learned potential PET-OMat, screening and relaxations of candidate slabs, 6 runs (at most 128 atoms): from 51 s (1 face) to 4.7 min (12 faces) on 16 vCPUs, summing to 10 min.", "r²SCAN+rVV10 single point, 27 runs: from 20 s (48 atoms, 4 k-points, cell with vacuum) to 6.2 min (80 atoms, 35 k-points, cell with vacuum) on 16 vCPUs (AMD EPYC), summing to 39 min.", "r²SCAN+rVV10 single point, 7 runs (16 atoms): from 35 s (80 k-points) to 3.5 min (441 k-points) on 4 vCPUs, summing to 9.7 min.", "r²SCAN+rVV10 relaxation in a fixed cell, 3 runs (6 k-points, cell with vacuum): from 55 s (48 atoms, 5 steps) to 2.5 min (80 atoms, 6 steps) on 16 vCPUs (AMD EPYC), summing to 5.5 min.", "r²SCAN+rVV10 relaxation in a fixed cell (48 atoms, 6 k-points, cell with vacuum, 5 steps): 5 s on one H100 GPU.", "r²SCAN+rVV10 single point with band energies, 2 runs (80 atoms, 12 k-points, bands at 17 k-points, cell with vacuum): 4.4 to 4.5 min each on 16 vCPUs (AMD EPYC).", "r²SCAN+rVV10 single point with band energies, 2 runs (16 atoms, bands at 1 k-point): 18 s (50 k-points) and 22 s (4×4×4 k-mesh) on 4 vCPUs (AMD EPYC).", "HSE06 single point with band energies (16 atoms, 50 k-points, bands at 3 k-points): 1.8 min on 16 vCPUs (AMD EPYC).", "HSE06 single point, 2 runs (48 atoms, 4 k-points, cell with vacuum): 31 to 33 min each on 32 vCPUs (AMD EPYC).", "Together these used 52 vCPU-hours and 5 s of an H100.", "These runs were for 12 cuts of its faces together."]}}